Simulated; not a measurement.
{"formula": "CeCoIn5", "space_group": "P4/mmm", "property": "a first look at the mean thermal expansion and, from orthorhombic up, each axis's", "method": {"name": "quasi-harmonic phonons in a learned potential, starting from the crystal as relaxed in r²SCAN", "program": "the learned potential PET-OMat", "settings": {"potential": "PET-OMat"}, "run_in": "PET-OMat", "by_quantity": ["bulk modulus: PET-OMat, Reuss's bound at 300 K, on a structure that the potential relaxed and DFT didn't", "Grüneisen parameter: PET-OMat, quasi-harmonic to first order, on a structure that the potential relaxed and DFT didn't, at 300 K", "heat capacity: PET-OMat, quasi-harmonic to first order, at constant pressure, on a structure that the potential relaxed and DFT didn't, at 300 K", "linear thermal expansion: PET-OMat, quasi-harmonic to first order, on a structure that the potential relaxed and DFT didn't, at 300 K; a mean over directions", "mean linear thermal expansion: PET-OMat, quasi-harmonic to first order, on a structure that the potential relaxed and DFT didn't; a mean over directions"], "in_general": "The potential, not DFT, relaxes the crystal, whose phonons are calculated with it pulled and pushed. Grüneisen's relation gives the expansion, at the volume of 0 K. A potential's phonons can change erratically with strain. Which axis expands most is often wrong. The potential gives the forces and stresses. Our own scripts relax the crystal and take its compliance and force constants by finite differences, phonopy interpolates those, and the scripts sum over the modes.", "caveats": ["This first-order formula was chosen here over the full quasi-harmonic one because it matched measured expansions better, and this crystal may have been among those compared."]}, "caution": "Some of these results are doubtful; see the notes after them.", "structure": {"cell": {"a": 4.635, "c": 7.492}, "sites": [["Ce", "1a", 0, 0, 0], ["Co", "1b", 0, 0, 0.5], ["In", "1c", 0.5, 0.5, 0], ["In", "4i", 0, 0.5, 0.3089]], "relaxed_in": "r²SCAN", "starting_structure": "a measured one from the Crystallography Open Database"}, "values": {"mean_linear_thermal_expansion_at_300_K_by_a_learned_potential_in_10⁻⁶/K": 16.3, "mean_linear_thermal_expansion_from_300_to_1000_K_by_a_learned_potential_in_10⁻⁶/K": 16.6, "mean_Grüneisen_parameter_at_300_K_by_a_learned_potential": 1.82, "thermal_pressure_coefficient_at_300_K_by_a_learned_potential_in_MPa/K": 3.15, "Reuss_bulk_modulus_at_300_K_by_a_learned_potential_in_GPa": "62.4 (and 65.1 at 0 K without vibrations)", "heat_capacity_at_constant_pressure_at_300_K_by_a_learned_potential_in_J/(K·mol_of_atoms)": 24.9, "thermal_expansion_along_a_at_300_K_by_a_learned_potential_in_10⁻⁶/K": 16.9, "thermal_expansion_along_b_at_300_K_by_a_learned_potential_in_10⁻⁶/K": 16.9, "thermal_expansion_along_c_at_300_K_by_a_learned_potential_in_10⁻⁶/K": 15.1}, "notes_on_the_results": {"notes": ["Thermal expansion, quasi-harmonic to first order, in the learned potential PET-OMat, which learned PBE. The potential itself relaxed the crystal, to 23.24 Å³ per atom, and every value here is for that structure, which DFT didn't relax. The phonons are on a dense mesh, with the crystal pulled and pushed a little. The axes are those of its cell in P4/mmm, with a = 4.65 and c = 7.53 Å. The values along them are very unsure: the length of our pulls alone can part two equivalent directions by 10 × 10⁻⁶/K, as it did when hcp Zr was treated as orthorhombic. It leaves out electrons, spins, defects, melting and other changes of phase, and any anharmonicity beyond the modes' shift with strain. PET-OMat takes no spins as input, and learned mostly from parallel ones.", "At 300 K the mean linear coefficient is 16.3 × 10⁻⁶/K: 16.9 across c and 15.1 along c. The mean coefficient is 13.2 at 100 K, 15.7 at 200 K, 16.5 at 400 K, 16.6 at 500 K, 16.7 at 700 K and 16.7 at 1000 K, and averages 16.6 from 300 to 1000 K. The modes and the stiffness are kept as at 0 K, so a real crystal's coefficient usually rises further when hot.", "At 300 K the coefficient is the mean Grüneisen parameter, 1.82, times the heat capacity, 1.73 J/(K cm³), over three times the bulk modulus, 64.4 GPa by Reuss's bound, all at the volume that zero-point motion gives at 0 K. The first two multiply to the thermal pressure coefficient, by which the pressure rises at fixed volume: 3.15 MPa/K.", "The lowest third of the modes, at 68 cm⁻¹ on average and with 85% of their kinetic energy on In, have a Grüneisen parameter of 1.59, and add 4.8 × 10⁻⁶/K to the mean coefficient. For the middle third (106 cm⁻¹, 80% on In) those are 1.89 and 5.7, and for the highest (159 cm⁻¹, 49% on In) 1.99 and 5.8.", "If the cell were held, the thermal pressure would grow by 3.15 across c and 3.14 along c, in MPa/K. The compliances that turn that into strain, at the volume of 0 K, are S₁₁ + S₁₂ = 8.36, S₁₃ = −3.02 and S₃₃ = 10.9 per TPa.", "Zero-point motion changes the static crystal's volume by +0.42%, and warming to 300 K by a further +1.14%. That takes the bulk modulus from the static crystal's 65.1 GPa to 62.4. The heat capacity at 300 K is 24.3 J/(K·mol of atoms) at constant volume, and 24.9 at constant pressure."], "on_the_method": {"caveats": ["The phonons are on a dense mesh, with the crystal pulled and pushed a little. The axes are those of its cell in P4/mmm, with a = 4.65 and c = 7.53 Å. The values along them are very unsure: the length of our pulls alone can part two equivalent directions by 10 × 10⁻⁶/K, as it did when hcp Zr was treated as orthorhombic. It leaves out electrons, spins, defects, melting and other changes of phase, and any anharmonicity beyond the modes' shift with strain."]}}, "run_times": {"this_calculation": ["The learned potential PET-OMat, relaxation (7 atoms): 9 s on 4 vCPUs (AMD EPYC).", "The learned potential PET-OMat, relaxation, and quasi-harmonic phonons in supercells (7-atom unit cell): 69 s on 4 vCPUs (AMD EPYC).", "Together these used 5.2 vCPU-minutes."]}}